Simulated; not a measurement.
{"compound": "C2H4Cl6Ge2", "formula": "C2H4Cl6Ge2", "g_per_mol": 386.0, "smiles": "[Cl][Ge]([Cl])([Cl])[CH2][CH2][Ge]([Cl])([Cl])[Cl]", "crystal": "This packing is hypothetical. The start is the measured structure of C2H4Cl6Si2 (Mitzel et al., 1997, doi:10.1107/S0108270197005866; COD 2006514), with its Si replaced by Ge. A real crystal of the compound, if there is one, may pack or join in another way, which would probably make it less volatile. As it's used here, it's in P2_1/c and is made of molecules, with 2 C2H4Cl6Ge2 in a primitive cell.", "method": "Plane-wave PAW DFT in VASP 6.6.1, at 520 eV, without spin–orbit coupling. rev-vdW-DF2 relaxed the crystal, with its cell and in its starting symmetry unless a mode at Γ proved clearly unstable, and the free molecule. r²SCAN-D4, r²SCAN+rVV10 and, in all but the dearest crystals, PBE0-D4 are single points on those structures. The compound is taken to stay this crystal and to evaporate whole: melting, other crystal forms, the loss of a ligand and decomposition weren't calculated, so a value doesn't show that it can be sublimed. Each molecule is in a cube that keeps it over 9 Å from its images, with a dipole correction. The crystal's k-mesh is 3×2×2 for its energies, in a primitive cell of 6.2×9.4×9.5 Å. PBE0's exact exchange is cut off at 7 Å in both phases. No larger or smaller molecule was tried in the vapour. Every method shares rev-vdW-DF2's harmonic vibrations. The crystal has no thermal expansion or disorder, which overstates the entropy of sublimation and the pressure. The gas is ideal, with one conformer and any mirror image. Above its melting point the real pressure is the liquid's, which is lower. The vibrations come from finite differences, of 0.015 Å in the gas and 0.015 Å in the crystal, in a cell of 56 atoms at one k-point, with Phonopy and no dipole–dipole correction. Imaginary modes count as real, and none as under 8 cm⁻¹. By our own approximation, each group that can turn has a weak further spring, so that its entropy tends to a free rotor's and doesn't grow without limit.", "known_errors": ["In a check against measurements, rev-vdW-DF2 met our marks for enthalpies and temperatures, but missed our mark for changes between like compounds. They're mostly halides, carbonyls, cyclopentadienyls and β-diketonates, with no amide or alkoxide. Some vibrations, single points and gases' shapes were redone after its first scores.", "On 69 measured crystals the enthalpy's mean error was 13% in rev-vdW-DF2, 13% in r²SCAN-D4, 19% in r²SCAN+rVV10 and 11% in PBE0-D4, with biases of +8%, +3%, +17% and +3%. Part of that is the measurements', as two of one compound differ by 13% on average, in the 39 that have several. In rev-vdW-DF2 the change between 92 like pairs was off by 14 kJ/mol (81% of its mean size), with the right sign in 40 of the 53 changes of 10 kJ/mol or more.", "On 29, the kelvins at which a measured pressure is reached were off by 8%, 12%, 8% and 12%, in that order of methods, and the pressures by a mean 1.0, 1.6, 1.0 and 1.7 powers of ten. For the 16 metal-organics, hypothetical packings included, log10 of the calculated pressure over the measured one averaged +1.2, +1.9, +0.1 and +2.4, and 9 M(acac)3's entropies of sublimation were 12 to 20% too high, which r²SCAN+rVV10's high enthalpies offset.", "Hypothetical packings were off by 24% in 25 enthalpies and 15% in 6 temperatures, in rev-vdW-DF2. The worst temperature, ZrBr4's, was off by -44%.", "A second DFT program, our DFT code, repeated 44 early crystals' static energies on the same structures. It differed by a mean 1.5% in r²SCAN+rVV10, but was always lower in rev-vdW-DF2: by 4 to 7% for compounds with carbon, and by up to 18% for halides.", "In small crystals, 680 eV (six tested) or finer grids (five) moved the static energies by 0.6% at most. Another 3 Å on the least vacuum and the mesh's least repeat (eleven) moved them by up to 0.3%, or 2% in SbI3. A larger cell for the vibrations moved six crystals' entropies by up to 1.6%, and their lowest optical modes by up to 7%, but in 39 whose first cell had forces of over 0.04 eV/Å it moved the entropy by up to 6%, and in 17 of those a low mode by 10 to 58%. ", "For a random 30 early molecules of over 35 atoms, a longer search of the gas's shapes, from another seed, gained at most 0.6 kJ/mol (0.3% of the static energy). "], "spin": {"net_unpaired_electrons": "0", "about": "No other spin of the crystal's own molecule was calculated."}, "sublimation": [{"change": "C2H4Cl6Ge2, crystal → C2H4Cl6Ge2, gas", "static_energy_kJ_per_mol": {"rev-vdW-DF2": 91.6, "r²SCAN-D4": 82.1, "r²SCAN+rVV10": 93.5, "PBE0-D4": 92.6, "range": "11.4 kJ/mol, 13% of their mean size"}, "enthalpy_at_298_K_kJ_per_mol": {"rev-vdW-DF2": 87.0, "r²SCAN-D4": 77.6, "r²SCAN+rVV10": 88.9, "PBE0-D4": 88.1, "range": "11.3 kJ/mol, 13% of their mean size"}, "entropy_at_298_K_and_1_bar_J_per_mol_K": 207, "zero_point_change_kJ_per_mol": -1.5}], "vapour_pressure_over_the_crystal": {"°C": [0, 25, 50, 100], "log10_Pa": {"r²SCAN-D4": [1.0, 2.2, 3.3, 4.9], "r²SCAN+rVV10": [-1.2, 0.3, 1.5, 3.4], "PBE0-D4": [-1.0, 0.4, 1.6, 3.5]}, "K_at_which_it_is_133_Pa_(1_Torr)": {"rev-vdW-DF2": 332, "r²SCAN-D4": 296, "r²SCAN+rVV10": 339, "PBE0-D4": 336, "range": "43 K, 13% of their mean size"}}, "parts_of_the_first_static_energy_kJ_per_mol": {"parting_the_rigid_molecules_in_rev-vdW-DF2": 93.8, "their_relaxing_in_the_gas_in_rev-vdW-DF2": -2.2, "the_D4_term_of_r²SCAN-D4": 52.6, "the_D4_term_of_PBE0-D4": 103.1}, "in_rev-vdW-DF2": {"mean_bonds_Å": {"relaxed_crystal": {"Ge–Cl": 2.154, "Ge–C": 1.965}, "gas": {"Ge–Cl": 2.151, "Ge–C": 1.96}}, "crystal": {"density_g_per_cm3": 2.293, "short_contacts_between_molecules_Å": {"Cl···Cl": 3.33, "Ge···Cl": 4.17, "Cl···C": 3.81}, "lowest_optical_modes_at_Γ_cm-1": "29 31 34 35 37 45 45 47 48 52 54 56", "space_group": "P2_1/c", "hall_symbol": "-P 2ybc", "cell_Å_and_degrees": [6.212, 9.528, 11.127, 90.0, 121.931, 90.0], "fractional_sites": "Ge 0.6963 0.1612 0.3403; Cl 0.3208 0.2032 0.2978; Cl 0.8981 0.3576 0.3955; Cl 0.6583 0.1000 0.1438; C 0.8707 0.0178 0.4881; H 0.8830 0.0618 0.5833; H 0.7413 0.9269 0.4513"}, "gas": {"C2H4Cl6Ge2": {"search": "The learned potential OrbMol-v2 relaxed 16 shaken starts, with any groups turned, and no other isomer tried. DFT relaxed the shape that it has in the crystal's start, and the potential's lowest. They ended within 0.3 kJ/mol.", "dipole_D": 0.0, "symmetry_within_0.3_Å": {"symmetry_number": 2}, "lowest_modes_cm-1": "13 26 40 52 69 99 126 128 130 141 154 161", "structure_Å": "Ge 1.266 -0.992 1.706; Ge -1.266 0.992 -1.706; Cl 2.931 -2.339 1.552; Cl 1.898 0.752 2.800; Cl -0.286 -1.954 2.847; Cl 0.286 1.954 -2.847; Cl -2.931 2.339 -1.552; Cl -1.898 -0.752 -2.800; C 0.589 -0.477 -0.061; C -0.589 0.477 0.061; H 1.444 -0.027 -0.589; H 0.321 -1.418 -0.565; H -1.444 0.027 0.589; H -0.321 1.418 0.565"}}}, "doubts": ["Some of these results are doubtful; see the notes after them."], "notes_on_the_results": {"doubts": ["Free C2H4Cl6Ge2 has 1 mode under 15 cm⁻¹ in size. Unless it's only a group's turning, such a mode swings too far in the harmonic model, and each may overstate the pressure two to four times."]}, "run_times": ["r²SCAN single point on a molecule, to choose its spin, in VASP (14 atoms): 46 s on 16 vCPUs (AMD EPYC).", "rev-vdW-DF2 relaxation of a crystal and its cell in VASP (28 atoms): 298 s on 16 vCPUs (Intel Xeon).", "rev-vdW-DF2 force constants of a crystal by finite differences in VASP (56 atoms): 1,048 s on 16 vCPUs (Intel Xeon).", "phonons and free energies from the force constants, in Phonopy (28 atoms): 3 s on 4 vCPUs (Intel Xeon).", "single points on a crystal, up to r²SCAN+rVV10, in VASP (28 atoms): 162 s on 16 vCPUs (AMD EPYC).", "single points on a crystal, up to PBE0, in VASP (28 atoms): 894 s on 16 vCPUs (AMD EPYC).", "rev-vdW-DF2 single point on a molecule in its crystal's shape, in VASP (14 atoms): 106 s on 16 vCPUs (AMD EPYC).", "a search of a molecule's shapes, with the learned potential OrbMol-v2 (14 atoms): 20 s on 8 vCPUs (Intel Xeon).", "rev-vdW-DF2 relaxation of a molecule in VASP, 2 runs (14 atoms): 156 to 272 s each on 16 vCPUs (AMD EPYC).", "rev-vdW-DF2 force constants of a molecule by finite differences in VASP (14 atoms): 1,161 s on 16 vCPUs (AMD EPYC).", "single points on a molecule, up to r²SCAN+rVV10, in VASP (14 atoms): 258 s on 16 vCPUs (AMD EPYC).", "single points on a molecule, up to PBE0, in VASP (14 atoms): 102 s on 16 vCPUs (AMD EPYC)."]}